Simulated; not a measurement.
{"formula": "HfCoSi", "space_group": "Pnma", "property": "magnetic ground state among collinear orders", "method": {"name": "r²SCAN", "program": "dft", "known_error": "On metals of V to Ni other than oxides and halides in our tests, it told rightly whether a magnet has a net moment or is an antiferromagnet in 82 of 96, made strong magnets' net moments 14% too large on average, and gave moments to 13 of 22 that have no magnetic order. Its competing phases and elements may have used one too. Put on one zero, their energies agreed within 0.13 meV per atom in nine of ten, but about one magnetic run in fifty ended in another state."}, "notes": ["The moments are spins alone, and a site's is that within a sphere whose radius is about 0.4 of its atom's shortest bond.", "The values with spin–orbit coupling rest on a further run, with no atom moved and the spins started along c. All the others leave it out.", "The polarisation is averaged over about 0.1 eV.", "Moments that are too large can reverse the polarisation's sign, as they do in iron.", "In our tests r²SCAN made most magnetic metals' net moments too large, a few by over half. A weak moment can be several times too large, and even a large one may not be real."], "caution": "Some of these results are doubtful; see the notes after them.", "structure": {"cell": {"a": 6.351, "b": 3.86, "c": 7.017}, "sites": [["Hf", "4c", 0.0041, 0.25, 0.1941], ["Co", "4c", 0.1508, 0.25, 0.5649], ["Si", "4c", 0.2834, 0.25, 0.8924]], "relaxed_in": "r²SCAN", "starting_structure": "a calculated one from the Materials Project"}, "values": {"magnetic_order": "ferromagnetic", "kind_of_order_is_decided_in_this_method": true, "net_moment_μB_per_formula_unit": 0.81, "magnetisation_T": 0.22, "site_moments_μB": {"Co": 0.8}, "spin_polarisation_at_fermi_level_percent": 16, "with_spin_orbit": {"sizes_of_spin_moments_μB": {"Co": 0.8}, "net_spin_moment_μB_per_formula_unit": 0.82}, "without_it_on_the_same_k_points": {"sizes_of_spin_moments_μB": {"Co": 0.81}, "net_spin_moment_μB_per_formula_unit": 0.82}, "list_of_orders": [{"order": "parallel spins", "energy_meV_per_magnetic_atom": 0}, {"order": "spins opposed in none of the Co–Co pairs at 2.87 Å, all at 4.10 Å and all at 5.44 Å", "energy_meV_per_magnetic_atom": 22}, {"order": "spins opposed in half of the Co–Co pairs at 2.87 Å, none at 4.10 Å and none at 5.44 Å", "energy_meV_per_magnetic_atom": 24}, {"order": "spins opposed in none of the Co–Co pairs at 2.87 Å, half at 4.10 Å and half at 5.44 Å", "energy_meV_per_magnetic_atom": 29}, {"order": "spins opposed in all of the Co–Co pairs at 2.87 Å, half at 4.10 Å and half at 5.44 Å (0.5 μB on Co)", "energy_meV_per_magnetic_atom": 39}]}, "ground_state": {"method": "r²SCAN", "program": "dft", "energy_above_hull_meV_per_atom": 0}, "notes_on_the_results": {"notes": ["By their coarse meshes of k-points, the list's energies can be several meV off.", "This is the lowest state found from 13 collinear starts. The list's distances and energies, per Co, are from rougher runs with fewer k-points, on the structure relaxed from parallel spins. With the two compared states relaxed and with the full k-points, the best other state lies 17.0 meV per Co higher. The list leaves out further states, from +29 up."]}}